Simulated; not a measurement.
{"material": "amorphous AlInO₃ on GaN", "family": "amorphous insulators on GaN and silicon carbide", "design": {"channel": "GaN", "host": "Al", "guest": "In", "share": 0.5, "nitrogen": 0}, "what": "one cell of amorphous AlInO₃", "formula": "Al24In24O72", "method": "Quenched from the melt with the learned potential PET-MAD, which also gave the vibrations, and relaxed with its cell in r²SCAN (our DFT code). The gap with vibrations is from one snapshot, so its difference from the gap at rest is noisy. A gap is at Γ. It passes over one filled level for every 20 anions, and up to as many empty ones that are spread over fewer than ten atoms. The optical permittivity is from r²SCAN in VASP.", "check_against_measurements": {"summary": "Barriers for holes were compared with 18 photoemission values from three groups, mostly of simple oxides on GaN. A change of insulator within one group's values was 0.63 eV off, against 1.03 eV for predicting no change, but among the metal oxides alone it was hardly better than predicting no change. Barriers for electrons failed the same check (1.6 eV off, no better than no change), and oxynitrides, the interface's own dipole and the other properties are unchecked.", "properties": {"barrier for holes": {"bar": "missed, with an error in a change of 0.63 eV, where 0.5 was allowed and predicting no change gives 1.03", "least_change_taken_as_resolved": "0.65 eV"}}, "failed": {"barrier for electrons": "an error in a change of 1.63 eV, against a bar of 0.50 and 1.60 for predicting no change"}}, "known_limit": "Against 12 measured cases on GaN and SiC, ten of this method's conduction edges were within about 0.8 eV, as often high as low. MgO's was about 3 eV too low, and that of an oxide of Al and Ti 1.5 eV too high. So a change in the barrier for electrons between insulators was no better than predicting none.", "caveats": ["By our own rule, a cell is partly crystallised if its cations' strongest Bragg peak is over half a perfect crystal's. Glassy ones have 0.15 to 0.4 of it, and some lie between.", "The hybrid's gaps of these glasses can miss those of real films by about 2 eV either way. Silica's is 9.9 eV against a measured 8.9 (Afanas'ev and Stesmans, 2000), and MgO's barriers on GaN are 2.3 eV for holes and 0.1 for electrons, against a measured 1.2 and 2.8 (Supardan and colleagues, 2019)."], "quench_ps": 13.8, "partly_crystallised": false, "density_g_cm3": 4.802, "optical_permittivity_zz": 3.37, "gap_ev": {"r2scan": 2.185, "hse06": 3.175, "dielectric_dependent_pbe0": 4.342, "dielectric_dependent_pbe0_with_vibrations": 4.184}, "cations": {"Al": {"anions_around": 4.333, "median_bond_angstrom": 1.784}, "In": {"anions_around": 5.458, "median_bond_angstrom": 2.16}}, "largest_force_left_ev_angstrom": 0.066, "structure_from_learned_potential": {"lattice_angstrom": [[11.641, 0.0, 0.0], [0.0, 11.641, 0.0], [0.0, 0.0, 11.641]], "sites_fractional": [["O", 0.7975, 0.4065, 0.87], ["O", 0.7436, 0.8688, 0.0833], ["O", 0.0535, 0.4283, 0.6379], ["O", 0.9192, 0.1556, 0.5731], ["O", 0.2696, 0.6765, 0.4886], ["O", 0.9535, 0.089, 0.262], ["O", 0.4103, 0.3284, 0.6073], ["In", 0.2787, 0.898, 0.2354], ["In", 0.758, 0.7369, 0.2035], ["O", 0.7841, 0.5746, 0.333], ["O", 0.3388, 0.9561, 0.9379], ["O", 0.8866, 0.171, 0.8095], ["O", 0.1629, 0.2076, 0.1372], ["O", 0.3377, 0.7557, 0.8316], ["Al", 0.3839, 0.0652, 0.4081], ["O", 0.2914, 0.1021, 0.5339], ["In", 0.5662, 0.8149, 0.4743], ["Al", 0.2248, 0.9448, 0.837], ["In", 0.691, 0.8439, 0.9085], ["In", 0.5949, 0.2563, 0.111], ["O", 0.2379, 0.9156, 0.6864], ["In", 0.1736, 0.6843, 0.875], ["In", 0.1017, 0.4642, 0.9752], ["Al", 0.588, 0.9722, 0.2679], ["In", 0.9923, 0.5943, 0.6832], ["In", 0.0048, 0.9088, 0.2843], ["Al", 0.2329, 0.9577, 0.5416], ["O", 0.0289, 0.6209, 0.4767], ["O", 0.651, 0.5491, 0.9618], ["Al", 0.776, 0.7509, 0.6798], ["Al", 0.5031, 0.4552, 0.6151], ["Al", 0.4933, 0.7605, 0.2329], ["O", 0.5367, 0.7602, 0.9799], ["O", 0.2786, 0.3116, 0.3128], ["In", 0.8144, 0.0443, 0.6875], ["In", 0.0585, 0.4342, 0.4536], ["Al", 0.1894, 0.2185, 0.8536], ["O", 0.9261, 0.7647, 0.6381], ["O", 0.3976, 0.5579, 0.6473], ["O", 0.4448, 0.4662, 0.4137], ["In", 0.9837, 0.006, 0.8816], ["O", 0.9513, 0.4122, 0.0622], ["Al", 0.8378, 0.2603, 0.5045], ["O", 0.7752, 0.7113, 0.8288], ["O", 0.2193, 0.2511, 0.7071], ["Al", 0.136, 0.7336, 0.4474], ["O", 0.1067, 0.8668, 0.5241], ["O", 0.2818, 0.5543, 0.271], ["O", 0.1012, 0.854, 0.8572], ["In", 0.8959, 0.2736, 0.9603], ["Al", 0.3584, 0.5943, 0.3962], ["O", 0.8007, 0.985, 0.8889], ["Al", 0.0588, 0.845, 0.6762], ["Al", 0.73, 0.4622, 0.6403], ["O", 0.876, 0.8031, 0.3277], ["O", 0.326, 0.2354, 0.9112], ["O", 0.4369, 0.0932, 0.7258], ["O", 0.5509, 0.3356, 0.9485], ["In", 0.8955, 0.4829, 0.2166], ["O", 0.9598, 0.1009, 0.031], ["O", 0.7062, 0.8925, 0.697], ["Al", 0.2983, 0.2081, 0.2006], ["In", 0.3365, 0.7315, 0.653], ["O", 0.9063, 0.3347, 0.3902], ["O", 0.2395, 0.4895, 0.848], ["O", 0.8578, 0.6242, 0.1086], ["O", 0.4614, 0.207, 0.4349], ["Al", 0.4345, 0.8415, 0.9088], ["Al", 0.2058, 0.4244, 0.242], ["O", 0.4715, 0.6947, 0.3739], ["O", 0.6818, 0.0794, 0.2264], ["O", 0.539, 0.0107, 0.4119], ["O", 0.4678, 0.9111, 0.2044], ["O", 0.6821, 0.362, 0.238], ["In", 0.2496, 0.4369, 0.6771], ["O", 0.2326, 0.4295, 0.095], ["O", 0.54, 0.9311, 0.8416], ["Al", 0.0595, 0.1035, 0.1464], ["O", 0.5887, 0.6477, 0.1808], ["In", 0.3781, 0.3853, 0.9915], ["O", 0.6351, 0.083, 0.6166], ["O", 0.6069, 0.446, 0.7329], ["In", 0.4505, 0.1038, 0.9081], ["O", 0.8202, 0.3476, 0.6232], ["O", 0.7794, 0.2262, 0.0888], ["O", 0.6298, 0.467, 0.5258], ["In", 0.8096, 0.2069, 0.271], ["O", 0.1387, 0.7912, 0.3097], ["In", 0.8582, 0.6844, 0.4612], ["O", 0.5853, 0.1013, 0.0158], ["O", 0.0649, 0.4597, 0.279], ["Al", 0.5552, 0.9707, 0.6938], ["O", 0.4753, 0.8574, 0.6187], ["In", 0.6198, 0.4889, 0.3464], ["O", 0.0666, 0.3064, 0.8767], ["O", 0.7199, 0.203, 0.4326], ["O", 0.0036, 0.581, 0.8636], ["O", 0.1426, 0.7002, 0.6922], ["O", 0.123, 0.9661, 0.1624], ["O", 0.817, 0.5824, 0.6441], ["O", 0.9777, 0.9698, 0.7079], ["Al", 0.2915, 0.6084, 0.1239], ["Al", 0.6463, 0.4245, 0.8778], ["In", 0.7586, 0.0464, 0.055], ["Al", 0.5947, 0.1388, 0.4811], ["O", 0.1531, 0.0755, 0.8593], ["Al", 0.3636, 0.3368, 0.4409], ["O", 0.4187, 0.2678, 0.1317], ["O", 0.1667, 0.6338, 0.0413], ["In", 0.9772, 0.2773, 0.7032], ["O", 0.3267, 0.08, 0.2701], ["O", 0.3529, 0.7409, 0.1664], ["O", 0.4135, 0.554, 0.0422], ["In", 0.8362, 0.5766, 0.9384], ["Al", 0.3474, 0.1882, 0.6491], ["O", 0.2349, 0.4159, 0.496], ["O", 0.7067, 0.7337, 0.5404], ["Al", 0.5469, 0.6217, 0.0364], ["O", 0.6362, 0.8318, 0.3072], ["O", 0.3199, 0.9214, 0.4232]]}, "structure_after_r2scan": {"lattice_angstrom": [[11.341, 0.108, -0.114], [0.108, 11.625, 0.036], [-0.114, 0.036, 11.951]], "sites_fractional": [["O", 0.7983, 0.4058, 0.8643], ["O", 0.7511, 0.8711, 0.0906], ["O", 0.0519, 0.4288, 0.6384], ["O", 0.9203, 0.1556, 0.5788], ["O", 0.2748, 0.676, 0.4865], ["O", 0.9552, 0.0924, 0.2555], ["O", 0.4131, 0.322, 0.605], ["In", 0.2803, 0.8986, 0.2356], ["In", 0.7642, 0.7386, 0.2084], ["O", 0.7855, 0.5843, 0.3365], ["O", 0.3394, 0.95, 0.9316], ["O", 0.8812, 0.1701, 0.8083], ["O", 0.1629, 0.2108, 0.1351], ["O", 0.3485, 0.7431, 0.8283], ["Al", 0.3801, 0.0665, 0.4079], ["O", 0.2919, 0.098, 0.5355], ["In", 0.5582, 0.8189, 0.4709], ["Al", 0.2236, 0.9461, 0.8315], ["In", 0.6972, 0.8423, 0.9193], ["In", 0.5982, 0.2576, 0.1052], ["O", 0.2347, 0.913, 0.6859], ["In", 0.1785, 0.6834, 0.8746], ["In", 0.101, 0.4643, 0.9737], ["Al", 0.5894, 0.9737, 0.2686], ["In", 0.9928, 0.5939, 0.6847], ["In", 0.0054, 0.9136, 0.2811], ["Al", 0.2381, 0.9528, 0.5425], ["O", 0.0297, 0.6223, 0.476], ["O", 0.6495, 0.5482, 0.9587], ["Al", 0.7747, 0.7523, 0.6825], ["Al", 0.5008, 0.4494, 0.6145], ["Al", 0.498, 0.7597, 0.2327], ["O", 0.54, 0.7613, 0.988], ["O", 0.2738, 0.3148, 0.3104], ["In", 0.8134, 0.0467, 0.6837], ["In", 0.053, 0.4351, 0.4515], ["Al", 0.1909, 0.2182, 0.8521], ["O", 0.9273, 0.7647, 0.6378], ["O", 0.3913, 0.5497, 0.6501], ["O", 0.442, 0.4638, 0.4102], ["In", 0.9813, 0.0046, 0.8795], ["O", 0.9445, 0.4179, 0.0533], ["Al", 0.8366, 0.2595, 0.5074], ["O", 0.776, 0.7139, 0.8302], ["O", 0.2215, 0.2494, 0.7096], ["Al", 0.1362, 0.7339, 0.445], ["O", 0.1089, 0.8638, 0.524], ["O", 0.272, 0.5565, 0.2708], ["O", 0.1041, 0.8523, 0.8554], ["In", 0.8944, 0.2729, 0.9579], ["Al", 0.3574, 0.5949, 0.3898], ["O", 0.7998, 0.9844, 0.8969], ["Al", 0.0625, 0.8449, 0.6732], ["Al", 0.728, 0.4655, 0.6436], ["O", 0.8768, 0.8125, 0.3324], ["O", 0.3262, 0.23, 0.9193], ["O", 0.4363, 0.0888, 0.7287], ["O", 0.5507, 0.3369, 0.9471], ["In", 0.877, 0.4778, 0.2084], ["O", 0.9615, 0.1021, 0.0267], ["O", 0.7087, 0.8964, 0.6961], ["Al", 0.3006, 0.2126, 0.2014], ["In", 0.3383, 0.7241, 0.6541], ["O", 0.9095, 0.3279, 0.3987], ["O", 0.2473, 0.4775, 0.853], ["O", 0.8525, 0.6246, 0.1066], ["O", 0.4565, 0.2067, 0.4325], ["Al", 0.4381, 0.8353, 0.9045], ["Al", 0.1954, 0.427, 0.2397], ["O", 0.4789, 0.6872, 0.3701], ["O", 0.6816, 0.0829, 0.2271], ["O", 0.5404, 0.0107, 0.4096], ["O", 0.4676, 0.912, 0.2033], ["O", 0.7019, 0.3783, 0.2395], ["In", 0.2465, 0.4327, 0.6784], ["O", 0.2295, 0.4327, 0.0982], ["O", 0.5433, 0.9236, 0.8385], ["Al", 0.0615, 0.1051, 0.142], ["O", 0.5943, 0.6466, 0.1807], ["In", 0.374, 0.3874, 0.9887], ["O", 0.6299, 0.0836, 0.6137], ["O", 0.604, 0.4439, 0.732], ["In", 0.4528, 0.0972, 0.9057], ["O", 0.818, 0.3491, 0.621], ["O", 0.7826, 0.2299, 0.0927], ["O", 0.6271, 0.4721, 0.5285], ["In", 0.8102, 0.2108, 0.2757], ["O", 0.1401, 0.794, 0.3115], ["In", 0.8569, 0.6948, 0.4626], ["O", 0.5889, 0.1008, 0.0146], ["O", 0.0507, 0.4574, 0.2774], ["Al", 0.5561, 0.967, 0.6939], ["O", 0.4715, 0.8562, 0.617], ["In", 0.6213, 0.4992, 0.352], ["O", 0.0648, 0.3071, 0.8747], ["O", 0.7178, 0.2038, 0.432], ["O", 0.0065, 0.5822, 0.8612], ["O", 0.1481, 0.6963, 0.6941], ["O", 0.1234, 0.9652, 0.1589], ["O", 0.8117, 0.5861, 0.6548], ["O", 0.9782, 0.9683, 0.7086], ["Al", 0.29, 0.6081, 0.126], ["Al", 0.6439, 0.4254, 0.8744], ["In", 0.7658, 0.0473, 0.0605], ["Al", 0.5929, 0.1382, 0.4797], ["O", 0.1506, 0.0767, 0.8537], ["Al", 0.3586, 0.3367, 0.4381], ["O", 0.4226, 0.2745, 0.1356], ["O", 0.1672, 0.6374, 0.037], ["In", 0.974, 0.2786, 0.7067], ["O", 0.3241, 0.083, 0.2721], ["O", 0.353, 0.7386, 0.1719], ["O", 0.415, 0.5522, 0.0495], ["In", 0.838, 0.5748, 0.9388], ["Al", 0.3483, 0.1851, 0.6473], ["O", 0.2299, 0.4082, 0.4986], ["O", 0.704, 0.7401, 0.5424], ["Al", 0.5496, 0.6205, 0.0404], ["O", 0.636, 0.831, 0.3085], ["O", 0.3231, 0.921, 0.423]]}, "run_times": ["r²SCAN and HSE06 on the channel's crystal in our DFT code (4 atoms): 11 s on 16 vCPUs (Intel Xeon).", "melt, quench and vibrations of the glass with PET-MAD, 6 runs (120 atoms): 2,174 to 2,295 s each on 4 vCPUs (AMD EPYC).", "r²SCAN relaxation of the glass in our DFT code, 6 runs (120 atoms): 170 to 419 s each on 16 vCPUs (AMD EPYC).", "levels of the glass in our DFT code, once with HSE06 and twice with dielectric-dependent PBE0, 6 runs (120 atoms): 229 to 1,164 s each on 16 vCPUs (AMD EPYC, Intel Xeon).", "melt and quench of the insulator on the channel with PET-MAD, 10 runs (302 atoms): 689 to 1,858 s each on 16 vCPUs (AMD EPYC, Intel Xeon).", "r²SCAN relaxation of the stack in our DFT code, 10 runs (392 atoms): 281 to 630 s each on 16 vCPUs (AMD EPYC, Intel Xeon)."]}